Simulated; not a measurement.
{"formula": "BeSnP2", "space_group": "I-42d", "property": "relaxed structure and formation energy", "method": {"name": "r²SCAN", "program": "our DFT code", "known_error": "On compounds other than oxides and halides in our tests, it missed measured formation enthalpies by 0.06 eV per atom and volumes by 1.6% on average. Its competing phases and elements may have used any of our builds. Put on one zero, their energies agreed within 0.13 meV per atom in nine of ten, but about one magnetic run in fifty ended in another state."}, "notes": ["A learned potential took the relaxation's first steps, and DFT finished it. No distortion of lower symmetry was looked for, except any that an order of spins or orbitals brings, so the crystal may be unstable against one.", "The values with spin–orbit coupling rest on a further run, with no atom moved. All the others leave it out.", "The hull is built from a list of measured and predicted phases of these elements, in the same method. Most of those were relaxed by a learned potential and then loosely by DFT, which in a few left the potential's cell as it was.", "Our list of phases has no other structure of this formula, so none was compared.", "The relaxed crystal is itself among the listed phases, one from the Materials Project.", "The gap in r²SCAN is typically 20 to 30% too narrow, by our tests."], "structure": {"cell": {"a": 5.408, "c": 10.874}, "sites": [["Be", "4a", 0, 0, 0], ["Sn", "4b", 0, 0, 0.5], ["P", "8d", 0.1986, 0.25, 0.125]], "relaxed_in": "r²SCAN", "before_relaxation": {"source": "a calculated one from the Materials Project", "space_group": "I-42d", "cell": {"a": 5.442, "c": 10.878}, "sites": [["Be", "4a", 0, 0, 0], ["Sn", "4b", 0, 0, 0.5], ["P", "8d", 0.1958, 0.25, 0.125]]}}, "values": {"formation_energy_eV_per_atom": -0.296, "energy_above_hull_meV_per_atom": 5, "cohesive_energy_eV_per_atom": 3.75, "band_gap_eV": 1.21, "gap_is_direct": false, "least_direct_gap_eV": 1.38, "density_g_per_cm3": 3.96, "volume_Å3_per_atom": 19.87, "magnetic_order": "none", "formation_energy_with_spin_orbit_eV_per_atom": -0.294, "band_gap_with_spin_orbit_eV": 1.18, "least_direct_gap_with_spin_orbit_eV": 1.35, "dimensions_of_bonding": 3, "is_polar": false, "nearest_neighbours_Å": {"Be–P": 2.2, "Sn–P": 2.52}, "neighbours": {"Be": "4 P at 2.20 Å [BeP₄ tetrahedron, angles 104 to 112°]", "Sn": "4 P at 2.52 Å [SnP₄ tetrahedron, angles 107 to 115°]", "P": "2 Be at 2.20 Å (121° apart) and 2 Sn at 2.52 Å"}, "shortest_distances_of_other_pairs_Å": {"Be–Sn": 3.82, "Be–Be": 3.83, "Sn–Sn": 3.83}, "lowest_mixture_of_other_formulas": [{"formula": "BeP2", "space_group": "C2/c", "share_of_atoms": 0.75, "formation_energy_eV_per_atom": -0.401, "structure_is_from": "the Materials Project"}, {"formula": "Sn", "share_of_atoms": 0.25}], "energy_above_that_mixture_meV_per_atom": 5}, "repeats": [{"of": "relaxation and ground state", "report": ["VASP relaxed BeSnP₂ again in r²SCAN, from our DFT code's structure but with its own starting spins, with VASP's own PAW files and energies of the elements. Our DFT code's values are in brackets.", "It has space group I-42d, with a = 5.409 Å (5.408 Å), c = 10.879 Å (10.874 Å), and no atom shifted by more than 0.003 Å within the cell.", "Formation energy: −0.292 eV per atom (−0.296).", "Volume: 19.90 Å³ per atom (19.87).", "Gap: 1.21 eV (1.21)."], "run_times": {"this_calculation": ["The learned potential PET-OMat, finite-difference Hessian to precondition DFT's relaxation (8 atoms): 12 s on 4 vCPUs (AMD EPYC)."]}}], "notes_on_the_results": {"notes": ["Through its 4 P, Be shares corners with 4 Be (Be–P–Be 121°) and 8 Sn. Through its 4 P, Sn shares corners with 8 Be and 4 Sn (Sn–P–Sn 99°).", "The formation energy is relative to hcp Be, grey Sn and black P (measured enthalpies usually start from red P or else from white P, which lies higher).", "No moments survive from a start with parallel spins.", "The band gap is indirect, from Γ to a point near k = (0, 0, 0.59). The least direct gap lies at a point near k = (0, 0, 0.08). Here k is in the reciprocal axes of the conventional cell."]}, "run_times": {"relaxation_and_ground_state": ["Our DFT code, r²SCAN single point, 3 runs (8 atoms): from 4 s (75 k-points, spin-polarised) to 7 s (36 k-points) on 4 vCPUs, summing to 18 s.", "Our DFT code, r²SCAN relaxation (8 atoms, 75 k-points, 5 steps): 5 s on 4 vCPUs (AMD EPYC 9R45).", "Our DFT code, r²SCAN single point with band energies, 5 runs (8 atoms, 75 k-points): from 5 s (bands at 13 k-points) to 13 s (bands at 62 k-points) on 4 vCPUs, summing to 37 s.", "Our DFT code, r²SCAN+SOC single point with band energies (8 atoms, 36 k-points, bands at 11 k-points): 12 s on 4 vCPUs (Intel Xeon 6975P-C).", "Together these used 4.8 vCPU-minutes."]}}